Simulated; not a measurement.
{"formula": "YRh3Si2", "space_group": "Imma", "property": "Seebeck coefficient against doping and temperature", "of": {"carriers": "electrons"}, "method": {"name": "Boltzmann equation at a constant relaxation time, on r²SCAN's bands with spin–orbit coupling", "program": "Our DFT code and BoltzTraP2 26.3.1", "known_error": "In our tests on six undoped semimetals at 300 K, it had the wrong sign in four, and missed the measured coefficients by 9 to 177 μV/K. In later tests with our DFT code on ScAs and WSi₂, whose bands overlap by over 1 eV, it had the right signs, and missed their small coefficients by up to 7 μV/K. Our only test on a doped crystal whose bands overlap by over 0.1 eV in r²SCAN was Cu₃SbSe₄, which is really a semiconductor, and there it missed measured coefficients by up to 340 μV/K."}, "notes": ["BoltzTraP2 interpolated the bands from 780 k-points that symmetry leaves distinct, and misses further points near the edges by about 7 meV.", "Each mass is that of one parabolic band with as many electrons and the same conductivity or Seebeck coefficient. Those are of the electrons alone, and count the undoped crystal's own among them.", "The values without an axis are for grains of all orientations side by side.", "While one sign of carrier conducts, the coefficient depends on how the relaxation time changes with energy, and not on its length. The second set of values has scattering in proportion to the density of states, which in doped crystals missed measurements by more, nearly always falling short, and sometimes had the wrong sign. Among undoped semimetals it had the measured sign in CoSi, NbP, NbAs, TaAs and ScAs, but on r²SCAN's bands not in Fe₂VAl.", "Doping only moves the Fermi level in the static crystal's bands, which is crude at 10²¹ per cm³. Phonon drag and polarons are left out, and whether the crystal can be so doped or so heated isn't calculated."], "caution": "Some of these results are doubtful; see the notes after them.", "values": {"net_doping_per_cm3": [1e+18, 1e+19, 1e+20, 1e+21], "seebeck_coefficient_microvolt_per_K": {"300 K": [9, 9, 9, 3], "600 K": [14, 14, 13, 3], "900 K": [15, 14, 14, 2]}, "seebeck_coefficient_with_scattering_by_density_of_states_microvolt_per_K": {"300 K": [-6, -6, -5, 8], "600 K": [-6, -6, -4, 9], "900 K": [-5, -5, -4, 7]}, "seebeck_coefficient_by_axis_microvolt_per_K": {"a": {"300 K": [13, 13, 13, 10], "600 K": [22, 22, 22, 16], "900 K": [29, 29, 28, 20]}, "b": {"300 K": [3, 3, 4, 0], "600 K": [-1, -1, -1, -7], "900 K": [-10, -10, -10, -18]}, "c": {"300 K": [2, 2, 1, -14], "600 K": [-4, -4, -6, -27], "900 K": [-17, -17, -19, -35]}}, "conductivity_over_relaxation_time_1e18_per_ohm_m_s": {"300 K": [150, 150, 150, 130], "600 K": [150, 150, 150, 140], "900 K": [150, 150, 150, 150]}, "conductivity_over_relaxation_time_by_axis_1e18_per_ohm_m_s": {"a": {"300 K": [300, 300, 300, 250], "600 K": [300, 300, 300, 260], "900 K": [300, 300, 300, 270]}, "b": {"300 K": [74, 74, 74, 71], "600 K": [73, 73, 73, 73], "900 K": [74, 74, 74, 76]}, "c": {"300 K": [71, 71, 71, 77], "600 K": [75, 75, 75, 82], "900 K": [80, 80, 80, 88]}}, "undoped_seebeck_coefficient_microvolt_per_K": {"300 K": 9, "600 K": 14, "900 K": 15}, "undoped_seebeck_coefficient_with_scattering_by_density_of_states_microvolt_per_K": {"300 K": -6, "600 K": -6, "900 K": -5}, "undoped_seebeck_coefficient_by_axis_microvolt_per_K": {"a": {"300 K": 13, "600 K": 22, "900 K": 29}, "b": {"300 K": 3, "600 K": -1, "900 K": -10}, "c": {"300 K": 2, "600 K": -4, "900 K": -17}}, "undoped_conductivity_over_relaxation_time_1e18_per_ohm_m_s": {"300 K": 150, "600 K": 150, "900 K": 150}, "undoped_conductivity_over_relaxation_time_by_axis_1e18_per_ohm_m_s": {"a": {"300 K": 300, "600 K": 300, "900 K": 310}, "b": {"300 K": 74, "600 K": 73, "900 K": 74}, "c": {"300 K": 71, "600 K": 75, "900 K": 80}}, "undoped_carriers_of_each_sign_per_cm3": {"300 K": 7.9e+20, "600 K": 8.6e+20, "900 K": 9.9e+20}, "fermi_level_above_the_conduction_band_bottom_eV": {"300 K": [0.22, 0.22, 0.23, 0.33], "600 K": [0.23, 0.23, 0.24, 0.33], "900 K": [0.23, 0.23, 0.24, 0.33]}, "conductivity_mass_in_electron_masses": {"300 K": [0.51, 0.51, 0.51, 0.52], "600 K": [0.52, 0.52, 0.52, 0.53], "900 K": [0.54, 0.54, 0.54, 0.55]}, "seebeck_mass_in_electron_masses": {"300 K": [1.1, 1.1, 1.1, 1.3], "600 K": [1.2, 1.2, 1.2, 1.3], "900 K": [1.3, 1.3, 1.3, 1.3]}, "overlap_of_these_bands_eV": 0.61}, "structure": {"cell": {"a": 7.133, "b": 9.571, "c": 5.522}, "sites": [["Y", "4e", 0, 0.25, 0.7081], ["Rh", "4c", 0.25, 0.25, 0.25], ["Rh", "8f", 0.2848, 0, 0], ["Si", "8h", 0, 0.078, 0.1954]], "relaxed_in": "r²SCAN", "starting_structure": "a calculated one from the Materials Project"}, "ground_state": {"method": "r²SCAN", "program": "our DFT code", "energy_above_hull_meV_per_atom": 0, "magnetic_order": "none"}, "repeats": [{"of": "Boltzmann transport at a constant relaxation time", "report": ["It rests on VASP's bands in r²SCAN, with spin–orbit coupling. Only the bands were repeated. Any amount by which they were moved apart is set by the first code's gaps, and is unchecked. The interpolation, the sums and what is assumed of the scattering are the same for both codes.", "The bands then have an overlap of 0.60 eV.", "At the same dopings, the Seebeck coefficients in μV/K are 9, 9, 9 and 3 at 300 K; 14, 14, 13 and 3 at 600 K; 14, 14, 13 and 2 at 900 K.", "Undoped, the coefficient is 9 at 300 K; 14 at 600 K; 14 at 900 K.", "The doped conductivities over the relaxation time, in 10¹⁸/(Ω m s), are 150, 150, 150 and 130 at 300 K; 150, 150, 150 and 140 at 600 K; 150, 150, 150 and 150 at 900 K."], "run_times": {"this_calculation": ["BoltzTraP2, band interpolation and Boltzmann transport (12 atoms, 24 bands, 780 irreducible k-points): 32 s on 4 vCPUs (AMD EPYC).", "BoltzTraP2, band interpolation and search for valleys (12 atoms, 24 bands, 780 irreducible k-points): 18 s on 4 vCPUs (AMD EPYC)."]}}], "notes_on_the_results": {"notes": ["The undoped crystal's own electrons and holes change the coefficient by 10 μV/K or more up to 10²¹ per cm³ at 300 K, up to 10²¹ at 600 K and up to 10²¹ at 900 K, and the second set's often at heavier doping and lower temperature too. Those values, of which some even have their sign reversed, hang on the overlap, and on giving electrons and holes the same relaxation time.", "The bands have an overlap of 0.61 eV, against an overlap of 0.68 eV without spin–orbit coupling. A narrow gap or an overlap can change much with the method, and these results with it.", "Within 0.3 eV of their bottom, the conduction bands have minima at a point near k = (0.24, 0.93, 0) (2 valleys) and at a point near k = (0, 0, 0.33) (2 valleys, 0.28 eV higher). Here k is in the reciprocal axes of the conventional cell. Valleys with a barrier of under 15 meV between them count as one.", "If the real crystal has a gap, even HSE06 may leave it too narrow or closed, since the structure was relaxed without one, which can move the bonds that set it.", "The undoped values hang on the overlap, and the coefficient above all on the assumption that electrons and holes have the same relaxation time. At 300, 600 and 900 K the two sets disagree even in its sign, so the bands alone don't settle it.", "No doping that was calculated gives the coefficient the carriers' own sign, so they have no power factor.", "The remaining notes are on the crystal's structure and ground state.", "Learned potentials relaxed some other structures of this formula and put them higher, and DFT didn't calculate them, so one may still be lower."]}, "run_times": {"this_property": ["Our DFT code, r²SCAN+SOC single point with band energies, 6 runs (12 atoms, 288 k-points): from 27 s (bands at 38 k-points) to 62 s (bands at 246 k-points) on 16 vCPUs (AMD EPYC), summing to 4.2 min.", "BoltzTraP2, band interpolation and Boltzmann transport (12 atoms, 12 bands, 780 irreducible k-points): 22 s on 4 vCPUs (Intel Xeon).", "BoltzTraP2, band interpolation and search for valleys (12 atoms, 12 bands, 780 irreducible k-points): 15 s on 4 vCPUs (Intel Xeon).", "Together these used 70 vCPU-minutes."]}}